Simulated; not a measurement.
{"formula": "K2InVCl6", "space_group": "P-1", "property": "Bader charges", "method": {"name": "r²SCAN+U+rVV10 (U = 1 eV on V), with Bader's analysis of the density", "program": "our DFT code", "known_error": "In our tests on over 100 crystals, our DFT code's and VASP's mean charges of an element differed by 0.01 e in the median, and by about 0.3 e at most, in perchlorates, where our DFT code's match a calculation with all the electrons."}, "notes": ["Sites are numbered by element in the order of the structure's list, and are given only where an element's atoms differ by 0.05 e or more.", "A Bader charge is not an oxidation state: in a salt it's usually smaller, and in an alloy it also counts how the atoms share the space.", "Our own script averages the atoms' charges, and gives any maximum of the density on a bond between two like atoms of a non-metal or metalloid to those atoms.", "The remaining notes are on the crystal's structure and ground state.", "In our tests on five chlorides and bromides, the gap in r²SCAN with a U was up to 1.5 eV too narrow.", "r²SCAN+U+rVV10 can choose the wrong magnetic order, or give one to a crystal that really has none.", "With a U, an order of the d orbitals can distort a crystal far more than it really does."], "values": {"mean_charges_e": {"K": 0.88, "In": 0.85, "V": 1.76, "Cl": -0.73}, "charges_of_unlike_sites_e": {"Cl1": -0.75, "Cl2": -0.7, "Cl3": -0.73}, "mean_basin_volumes_Å3": {"K": 22.4, "In": 28.2, "V": 9.5, "Cl": 31.8}}, "structure": {"cell": {"a": 6.776, "b": 7.091, "c": 7.508, "alpha": 93.6, "beta": 116.08, "gamma": 115.76}, "sites": [["K", "2i", 0.4639, 0.224, 0.7266], ["In", "1a", 0, 0, 0], ["V", "1g", 0, 0.5, 0.5], ["Cl", "2i", 0.072, 0.7942, 0.3408], ["Cl", "2i", 0.1725, 0.3682, 0.3478], ["Cl", "2i", 0.4183, 0.7354, 0.8075]], "relaxed_in": "r²SCAN+U+rVV10 (U = 1 eV on V)", "starting_structure": "a calculated one from the Alexandria database"}, "ground_state": {"method": "r²SCAN+U+rVV10", "program": "our DFT code", "energy_above_hull_meV_per_atom": 113, "magnetic_order": "antiferromagnetic"}, "notes_on_the_results": {"notes": ["The remaining notes are on the crystal's structure and ground state.", "The crystal's relaxation began in space group R-3 with 10 atoms in the primitive cell, and didn't keep that symmetry."]}, "run_times": {"this_property": ["Our DFT code, r²SCAN+U+rVV10 single point with Bader charges (20 atoms, 72 k-points, spin-polarised): 1.8 min on 16 vCPUs (Intel Xeon)."]}}